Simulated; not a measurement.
{"formula": "MgHgSi2As4", "space_group": "I-4", "property": "lattice thermal conductivity", "of": {"temperature_K": 600}, "method": {"name": "the phonons' Boltzmann equation with three-phonon, four-phonon and isotope scattering, and wave-like tunnelling between branches, on forces from r²SCAN", "program": "The DFT code, phono3py 4.13 and FourPhonon 1.3, with our own scripts for the force constants", "known_error": "In our test of r²SCAN near 300 K on 44 crystals that are bonded in three dimensions, it lay typically 13% above single crystals' measured values and 50% above polycrystals', and one in ten was off by a factor of 2."}, "notes": ["Mg and Hg are ordered here on sites with like surroundings, over which a real sample may mix them at random. The conductivity is the ordered model's. Scattering by disorder is left out, so the disordered alloy's may be several times lower, above all where it mixes unlike masses.", "The conductivity is a mean over directions, for the perfect lattice as it is at 0 K, whether or not that survives to this temperature.", "The force constants were fitted to the forces in 178 randomly displaced supercells, with Born charges found by perturbation theory with r²SCAN.", "The strongest bonds set the cubic forces' share, which says little of a loosely held atom.", "The carriers' medians are weighted by the heat that each mode carries, and that of the free path needn't be the product of the other two. These medians follow whichever modes still carry the heat, so more scattering can raise them.", "Branches are counted from the lowest at each wavevector.", "The phonons' mesh has 1,210 wavevectors, and a listed mode's share of the heat is that of all its equivalent wavevectors together. The modes nearest Γ also stand for the longer waves that the mesh misses, so their shares, and those of the lowest frequencies, depend on the mesh. The four-phonon rates are sampled at random, so the lifetime and share of a mode that is scattered mostly that way can be far off.", "Tunnelling between branches is in the conductivity, and is left out of the shares of the heat and of the medians.", "The grains' walls are taken to scatter every phonon. The values by axis within one grain have the bulk crystal's tunnelling.", "Wavevectors q are in the reciprocal axes of the conventional cell.", "The values leave out spin–orbit coupling."], "caution": "The crystal's structure or ground state is in some doubt; see the notes after the results.", "structure": {"cell": {"a": 5.901, "c": 10.878}, "sites": [["Mg", "2a", 0, 0, 0], ["Hg", "2c", 0, 0.5, 0.25], ["Si", "2b", 0, 0, 0.5], ["Si", "2d", 0, 0.5, 0.75], ["As", "8g", 0.2115, 0.2543, 0.6225]], "relaxed_in": "r²SCAN", "starting_structure": "a calculated one from the Open Quantum Materials Database"}, "values": {"conductivity_W_per_m_K": 1.6, "conductivity_by_axis_W_per_m_K": {"a": 1.7, "b": 1.7, "c": 1.5}, "isotopically_pure_conductivity_W_per_m_K": 1.6, "conductivity_in_100_nm_grains_W_per_m_K": 1.1, "conductivity_by_axis_within_one_100_nm_grain_W_per_m_K": {"a": 1.2, "b": 1.2, "c": 0.95}, "frequency_below_which_heat_is_carried_in_100_nm_grains_cm-1": {"50%": 74, "90%": 140}, "percent_of_heat_by_the_lowest_three_branches_in_100_nm_grains": 35, "lattice_thermal_diffusivity_mm2_per_s": 0.94, "isochoric_heat_capacity_MJ_per_m3_K": 1.7, "heat_carriers": {"median_free_path_nm": 17, "median_speed_km_per_s": 1.9, "median_lifetime_ps": 8.6, "percent_of_heat_capacity_that_carries_half_the_heat": 0.5}, "frequency_below_which_heat_is_carried_cm-1": {"50%": 31, "90%": 127}, "percent_of_heat_by_frequency_cm-1": {"0 to 20": 29, "20 to 40": 25, "40 to 60": 3, "60 to 80": 11, "80 to 100": 12, "100 to 120": 7, "120 to 140": 5, "140 to 160": 2, "over 160": 5}, "percent_of_heat_by_branch": {"1": 25, "2": 20, "3": 11, "4": 7, "5": 7, "6": 12, "7 to 24": 18}, "modes_that_carry_the_most_heat": [{"branch": 2, "at": "q = (1/11, 0, 0)", "equivalent_wavevectors": 4, "frequency_cm-1": 15, "speed_km_per_s": 2.6, "lifetime_ps": 120, "percent_of_heat": 7.2}, {"branch": 1, "at": "q = (1/11, 0, 1/5)", "equivalent_wavevectors": 8, "frequency_cm-1": 15, "speed_km_per_s": 1.8, "lifetime_ps": 120, "percent_of_heat": 6.1}, {"branch": 3, "at": "q = (1/11, 0, 0)", "equivalent_wavevectors": 4, "frequency_cm-1": 22, "speed_km_per_s": 4.0, "lifetime_ps": 37, "percent_of_heat": 5.0}, {"branch": 1, "at": "q = (1/11, 0, 0)", "equivalent_wavevectors": 4, "frequency_cm-1": 13, "speed_km_per_s": 2.5, "lifetime_ps": 70, "percent_of_heat": 3.6}, {"branch": 1, "at": "q = (0, 0, 1/5)", "equivalent_wavevectors": 2, "frequency_cm-1": 17, "speed_km_per_s": 2.5, "lifetime_ps": 100, "percent_of_heat": 3.5}, {"branch": 2, "at": "q = (0, 0, 1/5)", "equivalent_wavevectors": 2, "frequency_cm-1": 17, "speed_km_per_s": 2.5, "lifetime_ps": 100, "percent_of_heat": 3.5}, {"branch": 1, "at": "q = (1/11, 1/11, 0)", "equivalent_wavevectors": 4, "frequency_cm-1": 15, "speed_km_per_s": 2.0, "lifetime_ps": 100, "percent_of_heat": 3.0}, {"branch": 1, "at": "q = (1/11, 1/11, 1/5)", "equivalent_wavevectors": 8, "frequency_cm-1": 19, "speed_km_per_s": 1.7, "lifetime_ps": 60, "percent_of_heat": 2.6}], "heat_capacity_weighted_anharmonic_linewidth_percent_of_frequency": 3.3, "that_linewidth_without_four_phonon_scattering_percent": 2.2, "cubic_forces_at_classical_thermal_displacements_percent_of_harmonic": 25, "four_phonon_percent_of_heat_carrying_phonons_scattering": 31, "tunnelling_percent_of_conductivity": 9}, "ground_state": {"method": "r²SCAN", "program": "dft", "energy_above_hull_meV_per_atom": 17, "magnetic_order": "none"}, "notes_on_the_results": {"notes": ["The conductivity would be 53% higher without four-phonon scattering, and unchanged in the relaxation-time approximation.", "Our own correction for the longest sound waves, which phono3py's mesh samples poorly, gives 15% of the conductivity.", "Tunnelling isn't calculated again for the mean values without four-phonon scattering, with one isotope of each element and in grains, but is held at 0.15 W/(m K).", "By the fitted force constants, the lowest optical mode at Γ is 47 cm⁻¹, moving the atoms mostly perpendicular to c, with 44% of its kinetic energy on As and 43% on Hg; and the lowest mode of the waves that double the cell, at the zone-boundary point q = (0, 0, 1), is 34 cm⁻¹, moving the atoms mostly perpendicular to c, with 78% of its kinetic energy on Hg and 20% on As. Under 40 cm⁻¹ the fit can be off by tens of cm⁻¹, and can hide a weak instability.", "A separate calculation of its harmonic spectrum, by frozen waves, found no imaginary mode at its own wavevectors.", "The remaining notes are on the crystal's structure and ground state.", "Without spin–orbit coupling, a narrow gap in r²SCAN of a compound of Sb, Te, Hg or Tl can be too wide as well as too narrow."]}, "run_times": {"this_property": ["Drawing of randomly displaced supercells: 2 s on 4 vCPUs (AMD EPYC).", "r²SCAN single point, 96 runs: from 11 s (40 atoms, 9 k-points) to 28 s (40 atoms, 16 k-points) on 16 vCPUs (AMD EPYC), summing to 26 min.", "r²SCAN single point, 86 runs: from 15 s (24 atoms, 12 k-points) to 46 s (40 atoms, 6 k-points) on 4 vCPUs (AMD EPYC), summing to 46 min.", "r²SCAN DFPT permittivity and Born charges with their ground state (8 atoms, 128 k-points, 9×9×9 k-mesh for the density and further k-points of its own for the field's response): 76 s on 16 vCPUs (AMD EPYC).", "phono3py and FourPhonon, phonon Boltzmann transport with three-phonon scattering and randomly sampled four-phonon processes, after a fit of force constants to given forces (8 atoms, 1,210 three-phonon q-points): 2.8 min on 16 vCPUs (AMD EPYC).", "Together these used 11 vCPU-hours."]}}